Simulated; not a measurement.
{"series": "The resistance of grain boundaries in IrO2 (rutile): symmetric tilt about [010]", "what_changes": "the tilt angle, which is 0° on (001). A member keeps its usual name, which may be another description of the same boundary.", "about": "These values are gathered from the members' own records, and the series may have further members that aren't given here. A pair of members is compared in the methods that have both. The methods disagree on it if two put it in opposite orders, each by more than any stated margin, and it's otherwise too close to tell if one is within that margin. Signs are counted likewise. A percentage is null where the mean size is within the margin. Agreement between methods doesn't show that they're right.", "quantities": [{"quantity": "the specific resistance at 300 K, in fΩ m²", "methods_and_checks": ["The resistance leaves out the perfect crystals' ballistic one. We found no usable measurement of the resistance of a boundary or fault in such a compound. On elemental metals' clean boundaries this method missed its lab check, as in earlier studies, since real polycrystals resisted up to several times as much."], "members": [{"member": "(102)[010] symmetric tilt boundary, at 39°"}, {"member": "(101)[010] symmetric tilt boundary, at 70°"}, {"member": "(201)[010] symmetric tilt boundary, at 109°"}]}]}